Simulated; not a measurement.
{"formula": "EuGe2", "space_group": "Cmmm", "property": "surface energy and work function", "of": {"face": "(0 0 1)", "terminations": ["2 Ge, with Eu at 2.15 Å beneath it as cut", "Eu, with 2 Ge at 2.15 Å beneath it as cut"]}, "method": {"name": "r²SCAN on a slab", "program": "dft", "known_error": "In our r²SCAN tests on four faces of Fe and Ni, work functions were 0.25 to 1.0 eV too low, and Fe's mean surface energy matched measurement; other magnets' are untested."}, "notes": ["The slab was started in the crystal's magnetic order, and no other was tried at the face.", "The surface stress is rough: in our test on one face of a metal, it went from 0.8 to 1.9 N/m with the mesh and the thickness.", "The moments are sizes, for each element's outermost atoms, however deep those lie. Each is within a sphere whose radius is about 0.4 of its atom's shortest bond, so a change in that bond at the face changes the value by that alone.", "The cut breaks 36.4 Eu–Ge (3.19 to 3.37 Å) bonds per nm², for the two new faces together.", "The slab's two sides differ, so its energy and stress are their means, and any pair of numbers is in the order of the terminations.", "The slab is bare and stoichiometric. A learned potential (PET-OMat) chose its cut and starting positions, from which r²SCAN relaxed it, with its middle held. A reconstruction may have been missed, and no other thickness was tried.", "The remaining notes are on the crystal's structure and ground state.", "r²SCAN puts Eu's filled 4f levels too high, which narrows the gap of a compound of divalent Eu or closes it, and its volume can be 5% too small.", "r²SCAN can choose the wrong magnetic order in a metal."], "caution": "Some of these results are doubtful; see the notes after them.", "structure": {"cell": {"a": 4.565, "b": 7.216, "c": 4.297}, "sites": [["Eu", "2a", 0, 0, 0], ["Ge", "4j", 0, 0.3275, 0.5]], "relaxed_in": "r²SCAN", "starting_structure": "a calculated one from the Materials Project", "slab": {"atoms": 18, "thickness_A": 12.9, "surface_cell": {"a": 4.56, "b": 7.22, "gamma": 90.0}}}, "values": {"mean_surface_energy_J_per_m2": 1.12, "work_function_eV": [4.83, 3.29], "mean_tensile_surface_stress_averaged_over_directions_N_per_m": 0.9, "outer_atoms_move_out_from_slab_middle_A": [{"Ge": 0.07}, {"Eu": -0.09}], "moment_within_spheres_of_topmost_atoms_μB": [{"Eu": 6.8}, {"Eu": 6.92}], "their_moment_within_spheres_in_the_crystal_μB": [{"Eu": 6.79}, {"Eu": 6.79}]}, "ground_state": {"method": "r²SCAN", "program": "dft", "energy_above_hull_meV_per_atom": 54, "magnetic_order": "antiferromagnetic"}, "notes_on_the_results": {"notes": ["Another cut of this face, which the learned potential puts about as low or lower, wasn't calculated to the end or failed a check.", "The remaining notes are on the crystal's structure and ground state.", "The crystal's relaxation began in space group P-3m1 with 3 atoms in the primitive cell, and didn't keep that symmetry.", "The crystal lies 54 meV per atom above another structure of this formula, one from the Materials Project in space group P-3m1."]}, "run_times": {"this_property": ["The learned potential PET-OMat, first guess at the structure, which DFT may not use (6 atoms): 14 s on 4 vCPUs (AMD EPYC).", "The learned potential PET-OMat, screening and relaxations of candidate slabs, 3 runs (at most 96 atoms): from 25 s (1 face) to 2.3 min (13 faces) on 16 vCPUs (AMD EPYC), summing to 3.6 min.", "r²SCAN relaxation in a fixed cell, 5 runs (spin-polarised, cell with vacuum): from 32 s (18 atoms, 45 k-points, 5 steps) to 4.4 min (18 atoms, 45 k-points, 6 steps) on 16 vCPUs, summing to 10 min.", "r²SCAN single point, 9 runs (spin-polarised): from 12 s (6 atoms, 1,536 k-points) to 3.3 min (36 atoms, 48 k-points, cell with vacuum) on 16 vCPUs, summing to 8.8 min.", "Together these used 6.0 vCPU-hours.", "These runs were for 5 cuts of its faces together."]}}